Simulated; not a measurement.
{"formula": "Nd2Ir3Ge5", "space_group": "Ibam", "property": "Mössbauer parameters", "of": {"nucleus": "193Ir"}, "method": {"name": "r²SCAN", "program": "our DFT code", "known_error": "These runs use's own PAW data, which differ from the ground state's."}, "notes": ["Spin–orbit coupling is left out, which can move the gradients at and beside Ir. In our tests it moved some heavy elements' by next to nothing, and Bi's in Bi₂Se₃ by over half.", "The line was fitted to shifts from −2.26 to +0.26 mm/s, so one outside that range may be further off.", "The remaining notes are on the crystal's structure and ground state.", "Nd is calculated as trivalent, with its 4f electrons held in the core, so their moment and levels are left out. Its PAW file is pslibrary's, regenerated with an added f projector that was set by agreement with VASP.", "The ground state's values with spin–orbit coupling are our DFT code's without it, plus the changes that VASP finds in r²SCAN, since our DFT code can't add it with our PAW files that hold 4f electrons in the core."], "structure": {"cell": {"a": 10.2, "b": 11.9, "c": 6.095}, "sites": [["Nd", "8j", 0.2289, 0.3678, 0], ["Ir", "4a", 0, 0, 0.25], ["Ir", "8j", 0.1102, 0.6409, 0], ["Ge", "4b", 0.5, 0, 0.25], ["Ge", "8g", 0, 0.2259, 0.25], ["Ge", "8j", 0.1588, 0.1006, 0]], "relaxed_in": "r²SCAN", "starting_structure": "a calculated one from the Materials Project"}, "values": {"sites": {"Ir1": {"isomer_shift_mm_per_s": -0.82, "quadrupole_splitting_mm_per_s": -3.02, "Vzz_1e21_V_per_m2": -18.1, "asymmetry": 0.73, "Vzz_axis": "along a"}, "Ir2": {"isomer_shift_mm_per_s": 0.3, "quadrupole_splitting_mm_per_s": -1.02, "Vzz_1e21_V_per_m2": -6.35, "asymmetry": 0.48, "Vzz_axis": "at 38° to its shortest bond (to Ge)"}}, "mean_isomer_shift_mm_per_s": -0.07}, "ground_state": {"method": "r²SCAN", "program": "our DFT code", "energy_above_hull_meV_per_atom": 0, "magnetic_order_without_4f_moments": "none"}, "notes_on_the_results": {"notes": ["The parameters are for atoms at rest. Velocities are for the γ ray of 73 keV. The splitting has the sign of eQVzz, for the ground level's tabulated quadrupole moment Q of +751 mb (Stone, IAEA, INDC(NDS)-0833, 2021). A site's number counts its element's sites in the structure's order.", "By Löwdin's projections in our DFT code, Ir1's d orbitals hold 8.06 electrons, and dxy + dx²−y² − (dxz + dyz)/2 − dz² is −0.10, with z along the axis of Vzz; Ir2's d orbitals hold 8.10 electrons, and dxy + dx²−y² − (dxz + dyz)/2 − dz² is +0.05, with z along the axis of Vzz. These counts move charge from anions to cations, so they compare only between sites with like neighbours, and to about 0.03 electron. A positive imbalance makes Vzz more positive, but uneven p orbitals, which aren't counted, often outweigh it.", "The isomer shift is against Ir metal, from the density at the nucleus by a straight line that is fitted to the measured shifts of 7 sites. So few sites make the known error itself unsure, and five of them are complex ions, which we calculated in salts of our own choice. Any hyperfine field from the 4f moments of Nd is left out."]}, "run_times": {"this_property": ["Our DFT code, r²SCAN single point with electric field gradients (20 atoms, 540 k-points): 2.7 min on 4 vCPUs (Intel Xeon).", "Our DFT code, r²SCAN single point with electric field gradients on a coarser k-mesh as a check (20 atoms, 288 k-points): 53 s on 4 vCPUs (Intel Xeon).", "Our DFT code, r²SCAN single point (20 atoms, 288 k-points): 29 s on 16 vCPUs (AMD EPYC).", "Together these used 22 vCPU-minutes."]}}